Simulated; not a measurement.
{"formula": "CaGa2O4", "space_group": "Pna2_1", "property": "point defect", "of": {"defect": "Pr on Ca's site", "site": ["Ca", "4a", 0.1144, 0.0027, 0]}, "method": {"name": "HSE06 supercell at one k-point, with the atoms held where r²SCAN left them after a search in PBEsol, and corrected for its size, with the 4f electrons of Pr held in the core, as many as Pr³⁺ has", "program": "VASP 6.6.1, with our DFT code for the band gap and the permittivities, and pydefect 0.10.1 for the correction", "known_error": "This sort of defect wasn't checked systematically, but donors' levels deeper than 0.1 eV were 0.3 eV from measured ones on average, and anion vacancies' 0.5 eV; any level at which the 4f shell of Pr gains or loses an electron is missing, and so is any charge that needs one."}, "notes": ["Charges from +1 to −1 were calculated, in a supercell of 112 atoms whose images lie 12.0 Å apart. There, at one mean-value k-point, away from Γ, VASP relaxed twelve defect structures with PBEsol, and then, with r²SCAN, the best at each charge that the defect held. A relaxation stops, often at its first step in the second functional, once it is predicted to gain under 4 meV more in the first or 8 meV in the second, and that gain is counted. One that runs out of steps may have up to 50 meV left. The size correction (after Kumagai and Oba) uses a static permittivity of 10.7 to 12.6 by axis. Of two sites it is on the one that is lowest at a charge of +1, by 0.16 eV in PBEsol. Its other charges were started only there, and on another site its levels may differ.", "Only the nearest neighbours are listed, so longer bonds may be left out.", "The remaining notes are on the crystal's structure and ground state.", "The gap in r²SCAN is typically 20 to 30% too narrow, by our tests."], "caution": "Some of these results are doubtful; see the notes after them.", "structure": {"cell": {"a": 10.329, "b": 7.727, "c": 9.133}, "sites": [["Ca", "4a", 0.1144, 0.0027, 0], ["Ca", "4a", 0.1796, 0.4933, 0.0482], ["Ga", "4a", 0.094, 0.6853, 0.6717], ["Ga", "4a", 0.1166, 0.2838, 0.6729], ["Ga", "4a", 0.129, 0.6917, 0.3448], ["Ga", "4a", 0.1517, 0.2399, 0.3458], ["O", "4a", 0.0314, 0.4764, 0.6081], ["O", "4a", 0.0423, 0.2404, 0.8529], ["O", "4a", 0.047, 0.1729, 0.1944], ["O", "4a", 0.0921, 0.1338, 0.5157], ["O", "4a", 0.1798, 0.6578, 0.8443], ["O", "4a", 0.1974, 0.4706, 0.3193], ["O", "4a", 0.2058, 0.7455, 0.5223], ["O", "4a", 0.2037, 0.7946, 0.1789]], "relaxed_in": "r²SCAN", "starting_structure": "a measured one from the Crystallography Open Database"}, "values": {"host_band_gap_eV": 4.87, "stable_charges": [1, 0], "transition_levels": [{"charges": "+1/0", "above_valence_band_eV": 4.83, "below_conduction_band_eV": 0.04, "kind": "shallow donor"}]}, "ground_state": {"method": "r²SCAN", "program": "our DFT code", "energy_above_hull_meV_per_atom": 0, "magnetic_order": "none"}, "notes_on_the_results": {"notes": ["VASP then ran HSE06 on three of the defect's structures and on the perfect cell, with the atoms held. Those are the states that were stable in r²SCAN or might become so, and the hybrid hasn't tested any other charge. The valence-band top is the perfect cell's highest level, moved by r²SCAN's step from its k-point to the true top, and the gap of 4.9 eV is HSE06's by our DFT code.", "As the Fermi level rises through the gap, the defect's charge goes from +1 to 0. (+1/0) is shallow: no deeper state of its electron was found, and a hydrogen-like model with a calculated band mass of 0.37 free-electron masses binds it by roughly 0.038 eV. No negative state was found to be stable in the gap (though the crossing (+1/−1) lies only 0.18 eV inside the conduction band).", "Counting from the valence-band top, the study from r²SCAN's energies, in the same gap, has (+1/0) shallow, about 0.038 eV from the conduction-band bottom by a hydrogen-like model.", "At a charge of +1, it has 7 O at 2.39 to 2.71 Å, where Ca had 6 O at 2.32 to 2.65 Å.", "In HSE06 some of the charge is in a band at a charge of 0, so that state is left out.", "The 4f electrons of Pr are held in the core, so any band edge, level or trapping that they would bring is left out. At a charge of −1 the extra electrons spread widely from each of the search's usual starting structures that settled in PBEsol, whose conduction band lies too low. So four distorted starting structures were relaxed again at a k-point where that band lies 0.73 eV higher. The lowest structure that kept those electrons localised was relaxed in r²SCAN at the usual k-point, and kept them there too.", "These further numbers aren't settled. A state at a charge of 0 isn't counted, since some of the charge is in a band. If it is counted, then by HSE06's own states, at +1, 0 and −1, (+1/0) lies 0.22 eV inside the conduction band. The energy of so spread an electron depends on the cell. At its one k-point, the perfect crystal's lowest empty level lies 0.42 eV above the conduction-band bottom, and the electron gains up to 0.09 eV by exchange with itself.", "A shallow level's depth isn't the hybrid's own, since the model takes its mass and permittivity from the study in r²SCAN. HSE06 often makes so wide a gap too narrow, by a few tenths of an eV or, in the widest, by over 2 eV, so levels may lie further from one edge or both than is given, and one just inside the true gap may be missed."]}, "run_times": {"this_property": ["Our DFT code, r²SCAN single point (56 atoms, 3×3×3 k-mesh): 32 s on 4 vCPUs (AMD EPYC 9R05).", "Our DFT code, HSE06 single point (56 atoms, 8 k-points): 94 s on 32 vCPUs (AMD EPYC).", "Our DFT code, r²SCAN single point with band energies (56 atoms, 36 k-points, bands at 4 k-points): 30 s on 16 vCPUs (Intel Xeon).", "Our DFT code, r²SCAN DFPT Γ-point phonons, permittivity and Born charges with their ground state (56 atoms, 3×3×3 k-mesh, further k-points of its own for the field's response): 15 min on 16 vCPUs (Intel Xeon).", "pydefect, finite-size charge corrections, 14 runs: 2 to 4 s each on 4 vCPUs (AMD EPYC), summing to 34 s.", "Its runs, timed or not, include those on the perfect crystal, and the semilocal search for the defect's structures."]}}